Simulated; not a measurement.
{"formula": "Co0.5Ni1.5B", "space_group": "I4/mcm", "property": "random alloy", "of": {"alloy": "(Co1-xNix)2B", "x": 0.75}, "method": {"name": "r²SCAN on a special quasirandom cell of 48 atoms, at 0 K and without the entropy of mixing", "program": "The DFT code, and icet 4.0 for the arrangement", "known_error": "We have no test on such alloys, and in our tests on eight alloys of two metals, the mixing energy missed the measured or fitted one by 17 meV per atom on average, and by 48 in Cu–Au."}, "notes": ["In our tests on metals, r²SCAN made strong magnets' moments 14% too large on average, and gave moments to many that have no magnetic order, which can also shift a mixing energy.", "r²SCAN puts the magnetic metals Cr, Fe and Co too low in energy beside many of their compounds, so one that has been made can seem unstable, most of all where that element is among its competing phases. In our tests, the formation energies of CoSb, Co₂P, Zr₂Co, HfCo₂, FeGe, FeSi and Cr₃Si lay about 0.1 to 0.2 eV per atom above measured ones, but those of Pt's alloys with Cr or Fe (CrPt₃, FePt, FePt₃ and Fe₃Pt) lay about as far below."], "values": {"mixing_energy_meV_per_atom": 21.2, "interaction_parameter_eV_per_shared_site": 0.169, "formation_energy_eV_per_atom": -0.24, "net_spin_moment_μB_per_atom": 0.25, "mean_sizes_of_spin_moments_in_atomic_spheres_μB": {"Ni": 0.13, "Co": 1.36}, "density_g_per_cm3": 8.31, "volume_Å3_per_atom": 8.55, "volume_above_vegards_law_percent": 0.1}, "structure": {"cell": {"a": 4.949, "c": 4.19}, "sites": [[{"Co": 0.25, "Ni": 0.75}, "8h", 0.1679, 0.6679, 0], ["B", "4a", 0, 0, 0.25]], "relaxed_in": "r²SCAN", "starting_structure": "one between the relaxed Co2B and Ni2B, both begun in the structure of Co2B, which is a measured one from the Crystallography Open Database"}, "ground_state": {"method": "r²SCAN", "program": "dft", "energy_above_hull_meV_per_atom": 23}, "notes_on_the_results": {"notes": ["The mixing energy takes the end members on the cell's own k-points, and would be 21.2 meV per atom with them on their usual meshes. In our tests on small cells of metals, the k-points left errors of up to 4 meV per atom in the mixing energy.", "The cell's spins were started in the ferromagnetic order that was found for Co2B. No other start was tried, so a lower state may exist, and a real alloy's spins may be disordered. The mixing energy is taken from each end member's own lowest state, which for Ni2B has no moments.", "The structure is the supercell's average, in Co2B's symmetry, and the atoms lie up to 0.04 Å from its sites. A learned potential took the relaxation's first steps, and DFT finished it.", "The formation energy is relative to ferromagnetic fcc Ni, ferromagnetic fcc Co (lower in r²SCAN than its usual form) and α-rhombohedral B."]}, "run_times": {"this_property": ["r²SCAN single point, 13 runs: from 7 s (6 atoms, 864 k-points, light settings) to 22 s (6 atoms, 12×12×12 k-mesh, spin-polarised) on 4 vCPUs, summing to 3.3 min.", "r²SCAN relaxation, 5 runs (spin-polarised): from 14 s (6 atoms, 9×9×9 k-mesh, 6 steps) to 39 s (24 atoms, 192 k-points, 7 steps) on 4 vCPUs (Intel Xeon), summing to 2.5 min.", "r²SCAN relaxation (12 atoms, 405 k-points, spin-polarised, 10 steps): 25 s on 16 vCPUs (AMD EPYC).", "r²SCAN single point (6 atoms, 864 k-points, spin-polarised, light settings): 5.1 min on 4 vCPUs (Intel Xeon Platinum 8488C).", "r²SCAN single point with band energies (6 atoms, 12×12×12 k-mesh, bands at 349 k-points, spin-polarised): 74 s on 4 vCPUs (AMD EPYC 7R43).", "The learned potential PET-OMat, first guess at the structure, which DFT may not use (6 atoms): 10 s on 4 vCPUs (AMD EPYC).", "r²SCAN single point, 12 runs: from 6 s (6 atoms, 864 k-points, light settings) to 17 s (6 atoms, 864 k-points, spin-polarised, light settings) on 4 vCPUs (AMD EPYC), summing to 2.0 min.", "r²SCAN single point (48 atoms, 6×6×6 k-mesh, spin-polarised): 7.5 min on 16 vCPUs (AMD EPYC).", "r²SCAN relaxation (6 atoms, 9×9×9 k-mesh, 9 steps): 11 s on 4 vCPUs (AMD EPYC).", "r²SCAN relaxation (48 atoms, 5×5×5 k-mesh, spin-polarised, 7 steps): 13 min on 16 vCPUs (AMD EPYC).", "r²SCAN single point with band energies (6 atoms, 864 k-points, bands at 349 k-points): 12 s on 4 vCPUs (AMD EPYC).", "The learned potential PET-OMat, relaxations of the shaken end members, with the choice of their supercell (48 atoms): 24 s on 4 vCPUs (AMD EPYC).", "icet and the learned potential PET-OMat, search for a special quasirandom structure, and its relaxation to start DFT from (48 atoms): 19 s on 4 vCPUs (AMD EPYC).", "Together these used 6.5 vCPU-hours.", "Its runs, timed or not, include those on its pure end members."]}}